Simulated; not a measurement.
{"formula": "La6TaO12", "space_group": "R-3", "property": "plasma frequency and Fermi velocity", "method": {"name": "r²SCAN", "program": "The DFT code and BoltzTraP2 26.3.1", "known_error": "In our tests on 28 metals, its plasma frequencies missed the measured ones by 13% in the median and were mostly too high, most of all in the magnets Fe and FeSn, at 1.7 and 2.6 times the measured."}, "notes": ["BoltzTraP2 interpolated the bands from 376 irreducible k-points. The sums over the Fermi surface are at 300 K, without spin–orbit coupling. The plasma frequency is Drude's, unscreened. All electrons are taken to have one mean free path λ, which isn't calculated. Correlations that make electrons heavier are left out.", "These are the figures of the magnetic order that is given, and can change much with that order.", "The remaining notes are on the crystal's structure and ground state.", "Without a U, r²SCAN can turn an insulating oxide or halide with moments into a metal.", "r²SCAN can give a metal moments that are too large, or that the real one lacks, and can choose the wrong order."], "structure": {"cell": {"a": 10.331, "c": 9.914}, "sites": [["La", "18f", 0.0526, 0.2601, 0.6536], ["Ta", "3a", 0, 0, 0], ["O", "18f", 0.039, 0.2275, 0.404], ["O", "18f", 0.0408, 0.1833, 0.8934]], "relaxed_in": "r²SCAN", "starting_structure": "a calculated one from the Alexandria database"}, "values": {"plasma_frequency_eV": 0.68, "rms_fermi_velocity_1e5_m_per_s": 0.67, "resistivity_times_mean_free_path_1e-16_ohm_m2": 77.5, "lowest_plasma_frequency_eV": 0.42, "highest_plasma_frequency_eV": 0.78, "resistivity_times_mean_free_path_along_best_axis_1e-16_ohm_m2": 60.5, "resistivity_times_mean_free_path_along_worst_axis_1e-16_ohm_m2": 176, "spin_polarisation_of_current_percent": -100}, "ground_state": {"method": "r²SCAN", "program": "dft", "energy_above_hull_meV_per_atom": 50, "magnetic_order": "ferromagnetic"}, "notes_on_the_results": {"notes": ["The plasma frequency is 0.78 eV in the ab plane and 0.42 along c, with a root mean square of 0.68.", "The resistivity times λ is 60.5 × 10⁻¹⁶ Ω m² in the ab plane and 176 along c, with a harmonic mean of 77.5.", "The mean plasma frequency is 0.01 eV for the majority spin and 0.68 eV for the minority spin, which add in squares. In these sums the two spins have 0.00 and 0.64 states per eV and atom. With one relaxation time, the current's spin polarisation is 100%, in favour of the minority spin.", "The remaining notes are on the crystal's structure and ground state.", "The ground state's Fermi level lies less than 0.1 eV below a gap of about 4.3 eV, with 1 hole between them for every 19 atoms."]}, "run_times": {"this_property": ["r²SCAN single point with band energies, 5 runs (19 atoms, 320 k-points, spin-polarised): from 34 s (bands at 50 k-points) to 2.2 min (bands at 376 k-points) on 16 vCPUs, summing to 7.5 min.", "BoltzTraP2, band interpolation and Boltzmann transport, 3 runs (19 atoms): from 3 s (14 bands, 50 irreducible k-points) to 5 s (15 bands, 376 irreducible k-points) on 4 vCPUs, summing to 12 s.", "Together these used 2.0 vCPU-hours."]}}